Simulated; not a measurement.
{"material": "amorphous SiO₂/largely crystalline HfO₂ with an oxide layer of 50% Sr and 50% V", "family": "dipole layers between amorphous silica and largely crystalline hafnia", "design": {"dopant": "V", "codopant": "Sr", "share": 50}, "added_cations_1e14_per_cm2": {"Sr": 3.63, "V": 3.63}, "method": "Learned potentials made this structure. NEP89 quenched the two films, and PET-MAD relaxed them, and then, with every mass set to 25 u, melted the middle of the stack at 5000 K, held it at 3200 K for 4.5 ps, cooled it to 1400 K in 9 ps and then to 100 K, and relaxed it. r²SCAN at 500 eV (PAW, Γ point, dipole correction) then relaxed it for up to 12 steps, towards 0.12 eV/Å. Atoms tagged 0 stayed where the potentials put them, and those tagged 2 moved as one body. The undoped stacks' and crystalline oxides' values were calculated beforehand in the DFT code, with the same PAW files. A threshold shift is the vacuum step of a blank, which is the same stack with a layer of HfO₂, less this stack's.", "check_against_measurements": "This method missed its check: for six elements, differences between mean shifts were 0.32 V off, where 0.25 was allowed and predicting no change gives 0.44. That supports a large change's direction, and not its size. The other quantities are unchecked. Measured with Sr alone, in other stacks: the most negative of five caps of unknown dose (Kirsch et al., Applied Physics Letters, 2008), whose shifts were 0.25 to 0.6 V in size (Sivasubramani et al., VLSI Symposium 2007). No measured shift was compared for V.", "limits": "There is no silicon channel, gate metal or fixed charge, and the layer was put at the interface by hand. The potentials have no explicit long-range electrostatics. PET-MAD's energies favour large dipoles more than r²SCAN's do, so it probably exaggerates differences between layers. The slab's free faces can set its gap. The melt's height is fixed by an assumed volume for each oxide, which the added thickness mostly repeats.", "note": "This is one small glass. Its step scatters from glass to glass by 0.6 to 1.2 V, depending on the layer, so only the mean of many is a prediction. A state's shares are as the DFT code divides it among the atoms, and another division would give other shares.", "zero_of_the_shifts": "The blank only adds HfO₂ to HfO₂, which should shift nothing, yet its vacuum step lies 0.26 ± 0.05 V from that of the stack with no layer, for an unknown cause. So the zero of these shifts is unsure by about that much, and those from the blank were mostly more negative than the measured ones.", "threshold_shift_of_all_cells_V": {"mean": -0.648, "standard_error": 0.08, "cells": 126, "mean_from_the_stack_with_no_layer": -0.387}, "r2SCAN": {"vacuum_step_hafnia_less_silica_eV": -1.263, "slab_gap_eV": 2.171, "highest_filled_state_shares": {"O": 0.95, "Si": 0.0, "Hf": 0.05, "V": 0.0, "Sr": 0.0}, "lowest_empty_state_shares": {"O": 0.28, "Si": 0.01, "Hf": 0.03, "V": 0.68, "Sr": 0.0}, "threshold_shift_V": 0.172, "largest_force_left_eV_per_angstrom": 0.219, "dopants": {"Sr": {"effective_coordination_number": 4.87, "oxygen_bond_angstrom": 2.506, "share_of_its_oxygens_on_Si": 0.5, "share_of_its_oxygens_on_Hf": 0.39}, "V": {"effective_coordination_number": 3.89, "oxygen_bond_angstrom": 1.71, "share_of_its_oxygens_on_Si": 0.06, "share_of_its_oxygens_on_Hf": 0.81}}, "Si_O_Si_bridges": 45, "oxygens_on_one_Si": 6, "O_O_bonds": 0}, "structure_from_the_learned_potentials": {"cell_angstrom": [10.5, 10.5, 30.0], "elements": "O O O Si O O Si Si O O O O O O Si O O Si Si O O O Si O O Si Si Si Si O O O Si Si O O O O O O O O O Si O Si O O O O O O Si Si Si O Si O Si O Si O O Si O Si Si O O O O O O O Hf Hf O O O Hf O O O Hf O Hf Hf O O O O Hf O Hf O O Hf O Hf O Hf O O Hf O Hf O O O O O O Hf O O O O Hf Hf Hf O O O O O Hf O Hf O O O Hf Hf Hf O O Hf O Hf O O O O O V O V O O Sr O V O O Sr O O O O Sr V O O O Sr O", "tags": "0101010001001100011110011111000000101000011100110011001110000000111100112121111221111222211111112111122221221222211122112221111212112112212211211111111111111111111111", "positions_angstrom": [[1.491, 1.993, 9.043], [4.386, 3.895, 12.599], [9.067, 2.102, 5.538], [4.641, 8.878, 12.139], [9.126, 8.83, 7.695], [3.864, 2.002, 10.482], [10.117, 4.784, 8.419], [3.852, 3.66, 6.706], [1.049, 8.034, 7.762], [4.699, 8.628, 10.543], [8.272, 7.332, 5.695], [5.706, 0.946, 8.264], [7.446, 2.19, 9.92], [0.219, 10.225, 8.983], [5.2, 6.271, 7.321], [8.322, 10.027, 5.5], [3.523, 3.583, 8.267], [0.664, 0.913, 9.92], [3.449, 2.927, 11.801], [0.489, 4.608, 12.663], [8.489, 8.871, 12.016], [2.605, 4.09, 5.794], [10.39, 8.672, 8.698], [1.585, 0.235, 11.05], [9.066, 6.259, 11.855], [8.492, 2.156, 11.157], [7.408, 10.031, 11.683], [9.787, 4.785, 11.639], [1.323, 4.971, 6.169], [8.034, 4.657, 5.891], [4.728, 7.453, 6.315], [4.507, 6.543, 8.768], [7.152, 0.854, 9.016], [3.943, 8.838, 6.611], [2.473, 7.347, 10.282], [4.949, 4.838, 6.617], [10.122, 4.707, 10.026], [9.481, 3.463, 7.715], [6.614, 1.457, 5.819], [8.233, 0.871, 7.797], [0.058, 4.29, 5.429], [7.269, 10.117, 10.057], [2.528, 1.95, 12.813], [3.72, 7.838, 9.454], [1.112, 4.947, 7.797], [1.286, 8.006, 6.149], [9.946, 1.683, 10.655], [2.445, 3.845, 10.783], [4.82, 10.1, 6.184], [6.773, 6.34, 7.582], [8.595, 3.614, 11.884], [10.08, 7.939, 10.108], [9.26, 3.594, 6.098], [5.319, 1.043, 6.674], [2.809, 2.856, 9.495], [9.491, 9.068, 14.878], [2.182, 0.36, 12.524], [9.29, 6.03, 7.78], [9.034, 8.709, 6.071], [0.013, 8.662, 5.421], [8.076, 6.075, 6.698], [2.578, 8.879, 5.761], [1.52, 6.485, 5.672], [8.101, 0.973, 6.174], [1.464, 8.425, 15.227], [0.448, 8.982, 14.101], [9.618, 7.772, 11.646], [0.308, 8.014, 12.776], [3.565, 8.89, 8.19], [4.25, 2.17, 6.278], [0.99, 10.444, 13.577], [7.913, 1.017, 12.193], [6.865, 5.338, 23.872], [9.556, 0.223, 19.514], [4.153, 5.575, 23.972], [3.188, 8.666, 20.054], [7.082, 9.341, 19.589], [2.847, 6.731, 18.786], [2.088, 1.873, 19.031], [4.269, 1.672, 24.012], [8.177, 0.223, 24.014], [4.497, 7.584, 13.062], [1.481, 9.888, 20.406], [9.279, 5.471, 20.282], [8.781, 3.194, 15.115], [6.934, 7.265, 23.186], [1.371, 3.531, 22.403], [5.231, 7.288, 24.405], [10.45, 3.455, 23.992], [9.896, 8.342, 17.808], [5.382, 5.574, 18.482], [8.943, 8.766, 20.08], [10.217, 7.338, 20.664], [1.263, 6.982, 17.656], [8.201, 1.292, 21.656], [0.264, 3.061, 17.037], [9.527, 9.046, 23.807], [0.272, 5.703, 18.789], [3.814, 5.375, 20.222], [7.905, 6.845, 19.5], [4.269, 2.164, 19.289], [7.993, 8.023, 24.579], [8.28, 6.148, 22.041], [9.143, 5.075, 23.566], [5.66, 1.922, 22.579], [0.908, 0.31, 18.748], [2.683, 2.082, 22.93], [4.863, 5.362, 22.157], [2.074, 9.126, 18.01], [2.299, 4.988, 23.409], [2.948, 10.464, 24.171], [8.452, 8.979, 22.097], [6.355, 3.844, 22.424], [7.622, 3.924, 20.762], [3.396, 9.589, 21.863], [2.097, 4.261, 20.606], [10.226, 6.735, 24.052], [4.142, 8.902, 23.642], [1.273, 3.9, 18.576], [3.1, 9.265, 16.262], [4.6, 3.622, 24.486], [5.461, 10.483, 24.132], [7.988, 3.262, 23.47], [4.259, 10.294, 19.212], [3.617, 7.312, 16.293], [8.265, 2.201, 19.811], [4.811, 3.527, 20.592], [9.354, 1.767, 23.349], [5.455, 5.343, 15.524], [0.175, 0.317, 23.959], [2.71, 6.959, 21.207], [6.041, 10.315, 18.167], [6.797, 0.082, 22.506], [3.979, 5.326, 16.779], [8.571, 4.886, 17.242], [2.846, 7.315, 23.868], [1.656, 0.186, 22.438], [5.0, 7.483, 20.065], [1.262, 6.793, 22.66], [5.767, 8.736, 22.239], [0.366, 1.774, 21.884], [10.477, 5.052, 21.98], [0.804, 8.762, 22.775], [3.402, 3.45, 15.728], [9.385, 9.533, 16.61], [8.132, 2.233, 17.783], [8.988, 3.381, 16.791], [7.839, 10.047, 16.912], [0.005, 0.266, 16.831], [5.884, 7.691, 15.079], [4.928, 1.812, 17.406], [4.089, 1.878, 15.838], [6.217, 7.962, 17.567], [9.944, 3.463, 19.658], [0.944, 3.096, 14.642], [3.475, 9.931, 12.664], [4.98, 9.79, 16.396], [5.219, 1.736, 14.67], [6.07, 9.641, 12.49], [2.658, 6.034, 12.158], [6.224, 7.036, 18.924], [3.418, 4.011, 18.444], [2.742, 0.749, 15.717], [6.28, 1.457, 19.509], [6.442, 3.713, 13.989], [1.785, 5.319, 16.745]]}, "structure_after_r2SCAN": {"cell_angstrom": [10.5, 10.5, 30.0], "elements": "O O O Si O O Si Si O O O O O O Si O O Si Si O O O Si O O Si Si Si Si O O O Si Si O O O O O O O O O Si O Si O O O O O O Si Si Si O Si O Si O Si O O Si O Si Si O O O O O O O Hf Hf O O O Hf O O O Hf O Hf Hf O O O O Hf O Hf O O Hf O Hf O Hf O O Hf O Hf O O O O O O Hf O O O O Hf Hf Hf O O O O O Hf O Hf O O O Hf Hf Hf O O Hf O Hf O O O O O V O V O O Sr O V O O Sr O O O O Sr V O O O Sr O", "tags": "0101010001001100011110011111000000101000011100110011001110000000111100112121111221111222211111112111122221221222211122112221111212112112212211211111111111111111111111", "positions_angstrom": [[1.491, 1.993, 9.043], [4.335, 3.962, 12.542], [9.067, 2.102, 5.538], [4.692, 8.875, 12.063], [9.126, 8.83, 7.695], [3.89, 2.027, 10.448], [10.117, 4.784, 8.419], [3.852, 3.66, 6.706], [1.049, 8.034, 7.762], [4.756, 8.669, 10.468], [8.272, 7.332, 5.695], [5.706, 0.946, 8.264], [7.478, 2.176, 9.93], [0.181, 10.217, 9.024], [5.2, 6.271, 7.321], [8.322, 10.027, 5.5], [3.523, 3.583, 8.267], [0.694, 0.904, 9.927], [3.445, 2.945, 11.755], [0.506, 4.67, 12.601], [8.565, 8.853, 11.955], [2.605, 4.09, 5.794], [10.39, 8.672, 8.698], [1.672, 0.216, 10.996], [9.004, 6.225, 11.816], [8.532, 2.125, 11.16], [7.47, 10.003, 11.656], [9.772, 4.774, 11.617], [1.323, 4.971, 6.169], [8.034, 4.657, 5.891], [4.728, 7.453, 6.315], [4.507, 6.543, 8.768], [7.152, 0.854, 9.016], [3.943, 8.838, 6.611], [2.501, 7.399, 10.294], [4.949, 4.838, 6.617], [10.103, 4.687, 10.016], [9.481, 3.463, 7.715], [6.614, 1.457, 5.819], [8.233, 0.871, 7.797], [0.058, 4.29, 5.429], [7.289, 10.107, 10.039], [2.552, 1.939, 12.758], [3.741, 7.851, 9.443], [1.112, 4.947, 7.797], [1.286, 8.006, 6.149], [10.004, 1.678, 10.699], [2.418, 3.84, 10.75], [4.82, 10.1, 6.184], [6.773, 6.34, 7.582], [8.615, 3.584, 11.887], [10.075, 7.843, 10.038], [9.26, 3.594, 6.098], [5.319, 1.043, 6.674], [2.805, 2.854, 9.48], [9.54, 8.912, 14.636], [2.247, 0.34, 12.478], [9.29, 6.03, 7.78], [9.034, 8.709, 6.071], [0.013, 8.662, 5.421], [8.076, 6.075, 6.698], [2.578, 8.879, 5.761], [1.52, 6.485, 5.672], [8.101, 0.973, 6.174], [1.506, 8.232, 15.06], [0.524, 8.835, 13.934], [9.626, 7.704, 11.569], [0.392, 7.888, 12.609], [3.565, 8.89, 8.19], [4.25, 2.17, 6.278], [1.071, 10.305, 13.477], [7.969, 0.976, 12.186], [7.006, 5.198, 23.45], [9.722, 0.166, 19.082], [4.294, 5.436, 23.55], [3.338, 8.574, 19.651], [7.239, 9.363, 19.285], [3.115, 6.521, 18.231], [2.263, 1.737, 18.634], [4.41, 1.533, 23.589], [8.318, 0.084, 23.592], [4.517, 7.568, 12.948], [1.605, 9.74, 20.0], [9.393, 5.373, 19.777], [8.691, 3.756, 15.096], [7.075, 7.126, 22.763], [1.512, 3.392, 21.98], [5.372, 7.148, 23.982], [10.592, 3.316, 23.569], [10.033, 8.294, 17.48], [5.604, 5.469, 18.134], [9.09, 8.682, 19.685], [10.323, 7.2, 20.193], [1.498, 6.884, 17.14], [8.36, 1.144, 21.244], [0.351, 3.148, 16.724], [9.668, 8.906, 23.385], [0.58, 5.596, 18.342], [3.998, 5.268, 19.797], [7.987, 6.862, 19.194], [4.448, 2.079, 18.871], [8.134, 7.884, 24.156], [8.421, 6.009, 21.618], [9.284, 4.935, 23.143], [5.801, 1.782, 22.156], [1.078, 0.182, 18.35], [2.824, 1.942, 22.507], [5.004, 5.223, 21.735], [2.273, 9.012, 17.625], [2.44, 4.848, 22.986], [3.089, 10.325, 23.749], [8.593, 8.839, 21.674], [6.496, 3.704, 22.001], [7.793, 3.775, 20.364], [3.548, 9.472, 21.434], [2.304, 4.141, 20.241], [10.367, 6.595, 23.629], [4.283, 8.762, 23.219], [1.43, 3.737, 18.358], [3.284, 9.216, 15.858], [4.741, 3.483, 24.064], [5.602, 10.343, 23.709], [8.129, 3.123, 23.048], [4.408, 10.242, 18.829], [3.834, 7.323, 15.897], [8.434, 2.07, 19.439], [4.996, 3.422, 20.173], [9.495, 1.628, 22.926], [5.681, 5.414, 15.251], [0.316, 0.178, 23.536], [2.795, 6.848, 20.704], [6.197, 10.253, 17.818], [6.938, -0.057, 22.083], [4.142, 5.316, 16.421], [8.712, 4.846, 17.691], [2.987, 7.176, 23.445], [1.797, 0.046, 22.016], [5.123, 7.374, 19.707], [1.404, 6.653, 22.238], [5.908, 8.597, 21.816], [0.516, 1.625, 21.461], [10.618, 4.915, 21.535], [0.946, 8.622, 22.352], [3.73, 3.382, 15.407], [9.506, 9.493, 16.323], [8.327, 2.15, 17.374], [9.082, 3.53, 16.707], [7.957, 10.031, 16.566], [0.173, 0.202, 16.439], [6.132, 7.727, 14.791], [5.178, 1.737, 17.012], [4.319, 1.767, 15.453], [6.325, 7.976, 17.265], [10.19, 3.276, 19.353], [1.257, 3.408, 14.544], [3.571, 9.952, 12.624], [5.131, 9.798, 15.998], [5.391, 1.633, 14.225], [6.147, 9.564, 12.458], [2.68, 6.051, 12.139], [6.348, 6.964, 18.571], [3.574, 3.914, 18.045], [2.905, 0.727, 15.389], [6.465, 1.402, 19.111], [6.502, 3.765, 13.771], [2.014, 5.364, 16.009]]}, "run_times": ["melt and quench of 2 cells with the learned potential PET-MAD, 64 runs (166 atoms): 2,007 to 5,670 s each on 4 vCPUs (AMD EPYC, Intel Xeon).", "r²SCAN relaxation, 128 runs (166 atoms): 115 to 1,144 s each on 16 vCPUs (AMD EPYC, Intel Xeon).", "HSE06 single point, 4 runs (166 atoms): 723 to 1,045 s each on 16 vCPUs (AMD EPYC, Intel Xeon)."]}